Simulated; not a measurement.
{"formula": "Cs2Ru(NO)Cl5·2H2O", "space_group": "P2_1/c", "property": "orbital make-up of the electronic states", "method": {"name": "r²SCAN, with Löwdin's projections of the states", "program": "our DFT code", "known_error": "In our tests on 61 crystals, our DFT code and VASP agreed within 0.05 eV on a centre and 1 point on a share nine times in ten, but another choice of orbitals often changes a share by 10 to 60% of itself, and typically moves a centre by 0.1 eV, or by 0.3 for an early metal's d and 0.7 for a metal's p."}, "notes": ["Our DFT code projects the states on free atoms' orbitals, made orthogonal by Löwdin's method, and our own script averages over energy, so counts and shares are approximate.", "A shell's centre is the mean energy of the middle 80% of its filled states, over all its element's atoms, and its marks are the means around their 10% and 90% points. Its count includes its share of the bonds, so a formally empty shell has one too.", "What a shell has below the lowest energy that is counted, as in the 2s bands of N, O and F, is left out, so its count can be short.", "Energies are from the valence-band top, and states are counted down to −12 eV, or −17 for Cs 5p. A shell may have gaps between its marks, so its centre is a mean and needn't be a level. Weight in a distant band can pull a mark far out, and the centre too.", "The shares of the highest filled and the lowest empty state are means over any states that are degenerate with them. Those within 0.3 eV can differ, since a flatter band nearby can outweigh that state.", "The rest of the states lies in shells that aren't named, such as most elements' outer s, or in no orbital, as between the atoms. Most metals' empty p shells aren't projected on, so their neighbours' counts and shares take in part of that weight.", "The empty d shell of Cs isn't projected on, so the other atoms' shares take in part of that weight.", "These states are calculated without spin–orbit coupling, which would split Cs 5p.", "The remaining notes are on the crystal's structure and ground state.", "The gap in r²SCAN is typically 20 to 30% too narrow, by our tests."], "values": {"filled_shells": {"Cs 5p": {"electrons_per_atom": 6.0, "centre_eV": -6.76, "lower_mark_eV": -7.0, "upper_mark_eV": -6.4}, "Ru 4d": {"electrons_per_atom": 6.2, "centre_eV": -2.74, "lower_mark_eV": -5.9, "upper_mark_eV": 0.0}, "O 2p": {"electrons_per_atom": 4.6, "centre_eV": -5.42, "lower_mark_eV": -8.7, "upper_mark_eV": -1.7}, "N 2p": {"electrons_per_atom": 2.6, "centre_eV": -8.14, "lower_mark_eV": -9.0, "upper_mark_eV": -3.6}, "H 1s": {"electrons_per_atom": 0.4, "centre_eV": -7.4, "lower_mark_eV": -8.7, "upper_mark_eV": -3.4}, "Cl 3p": {"electrons_per_atom": 5.5, "centre_eV": -1.92, "lower_mark_eV": -3.9, "upper_mark_eV": -1.0}}, "shares_within_0.3_eV_of_the_valence_band_top_percent": {"Ru 4d": 60, "Cl 3p": 37, "O 2p": 1, "the rest": 2}, "shares_within_0.3_eV_of_the_conduction_band_bottom_percent": {"N 2p": 37, "Ru 4d": 31, "O 2p": 21, "Cl 3p": 8, "the rest": 3}, "shares_of_the_highest_filled_state_percent": {"Ru 4d": 59, "Cl 3p": 39, "the rest": 2}, "shares_of_the_lowest_empty_state_percent": {"N 2p": 42, "Ru 4d": 28, "O 2p": 23, "Cl 3p": 4, "the rest": 2}}, "structure": {"cell": {"a": 11.91, "b": 7.057, "c": 16.197, "beta": 103.85}, "sites": [["Cs", "4e", 0.047, 0.0374, 0.3404], ["Cs", "4e", 0.3402, 0.6523, 0.4168], ["Ru", "4e", 0.2931, 0.1587, 0.5971], ["O", "4e", 0.1415, 0.1935, 0.0436], ["O", "4e", 0.2304, 0.656, 0.7478], ["O", "4e", 0.4929, 0.5614, 0.1698], ["N", "4e", 0.4134, 0.0286, 0.6409], ["H", "4e", 0.0898, 0.1429, 0.078], ["H", "4e", 0.1271, 0.1158, 0.9911], ["H", "4e", 0.2195, 0.7734, 0.1951], ["H", "4e", 0.2561, 0.533, 0.733], ["Cl", "4e", 0.0516, 0.5318, 0.3816], ["Cl", "4e", 0.1794, 0.6214, 0.0594], ["Cl", "4e", 0.2335, 0.1801, 0.7269], ["Cl", "4e", 0.3313, 0.1617, 0.4593], ["Cl", "4e", 0.3888, 0.0439, 0.1253]], "relaxed_in": "r²SCAN", "starting_structure": "a measured one from the Crystallography Open Database"}, "ground_state": {"method": "r²SCAN", "program": "our DFT code", "energy_above_hull_meV_per_atom": 15, "magnetic_order": "none"}, "notes_on_the_results": {"notes": ["The highest energy at which Cs 5p holds most of the states is −6.49 eV, and the next band begins 0.15 eV above that."]}, "run_times": {"this_property": ["Our DFT code, r²SCAN single point with density of states (64 atoms, 36 k-points, 160-point k-mesh for the density of states): 4.7 min on 16 vCPUs (AMD EPYC)."]}}